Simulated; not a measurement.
{"formula": "BaAgAuSn2", "space_group": "I-4m2", "property": "Mössbauer parameters", "of": {"nucleus": "119Sn"}, "method": {"name": "r²SCAN", "program": "dft", "known_error": "In our tests its isomer shifts missed 27 measured ones by 0.12 mm/s on average, and its splittings were typically a quarter off, and too large for tin(II)."}, "notes": ["The parameters are for atoms at rest. Velocities are for the γ ray of 23.87 keV. The splitting has the sign of eQVzz, for the excited level's tabulated quadrupole moment Q of −132 mb (Stone, IAEA, INDC(NDS)-0833, 2021).", "The isomer shift is against CaSnO₃ or SnO₂, from the density at the nucleus by a straight line that is fitted to the measured shifts of 27 sites. How well it ranks similar crystals hasn't been tested.", "Spin–orbit coupling is left out, which can move the gradients at and beside Au and Sn. In our tests it moved some heavy elements' by next to nothing, and Bi's in Bi₂Se₃ by over half."], "values": {"sites": {"Sn": {"isomer_shift_mm_per_s": 2.01, "quadrupole_splitting_mm_per_s": -0.81, "Vzz_1e21_V_per_m2": 9.23, "asymmetry": 0.58, "Vzz_axis": "along c (towards a neighbouring Sn)"}}}, "structure": {"cell": {"a": 4.858, "c": 11.362}, "sites": [["Ba", "2a", 0, 0, 0], ["Ag", "2c", 0, 0.5, 0.25], ["Au", "2d", 0, 0.5, 0.75], ["Sn", "4e", 0, 0, 0.3718]], "relaxed_in": "r²SCAN", "starting_structure": "a calculated one from the Alexandria database"}, "ground_state": {"method": "r²SCAN", "program": "dft", "energy_above_hull_meV_per_atom": 16, "magnetic_order": "none"}, "notes_on_the_results": {"notes": ["By Löwdin's projections, Sn's valence shell holds 1.49 s and 2.99 p electrons, of which the p orbital along the axis of Vzz holds 0.87 electrons, and the two across it 1.06 each on average. These counts move charge from anions to cations, so they compare only between sites with like neighbours, and to about 0.03 electron. In our tests an imbalance of under 0.2 electron followed the gradient poorly. In a few test crystals an s electron was worth about +3.6 mm/s of shift, and a p electron −0.4."]}, "run_times": {"this_property": ["r²SCAN single point with electric field gradients (5 atoms, 3,200 k-points): 16 s on 16 vCPUs (AMD EPYC).", "r²SCAN single point with electric field gradients (5 atoms, 1,600 k-points): 38 s on 4 vCPUs (AMD EPYC).", "r²SCAN single point (5 atoms, 600 k-points): 21 s on 4 vCPUs (AMD EPYC).", "Together these used 8.2 vCPU-minutes."]}}